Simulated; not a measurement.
{"series": "ZrO2 with 2 Gd on cation sites and 1 anion vacancy, in a cell of 32 formula units, as a (001) film", "what_changes": "the strain", "about": "These values are gathered from the members' own records, and the series may have further members that aren't given here. A pair of members is compared in the methods that have both. The methods disagree on it if two put it in opposite orders, each by more than any stated margin, and it's otherwise too close to tell if one is within that margin. Signs are counted likewise. A percentage is null where the mean size is within the margin. Agreement between methods doesn't show that they're right.", "quantities": [{"quantity": "the monoclinic (P2₁/c) phase's energy over that of the polar phase in the film's named orientation, in meV per formula unit"}, {"quantity": "the tetragonal (P4₂/nmc) phase's energy over that of the polar phase in the film's named orientation, in meV per formula unit"}, {"quantity": "the best-oriented polar phase's energy over that of the polar phase in the film's named orientation, in meV per formula unit"}, {"quantity": "the polar phase's gap, in eV", "methods_and_checks": ["DFT, from structures that the learned potential PET-MAD proposed. Each semilocal functional has its own relaxations, and any other method is a single point on those of r²SCAN+rVV10. A film is a bulk cell, strained from its own composition's stress-free polar phase. The gap counts a defect's level. The nearest checks against measurements follow. The HSE06 gap, against a film of Hf0.5Zr0.5O2: 6% too high on 1 value (mark 10%). This met our marks."], "agreement": {"margin": 0.03, "all methods": {"on_each_pair's_order": {"agree": 14, "disagree": 0, "too_close_to_tell": 7}}, "r²SCAN against r²SCAN+rVV10": {"on_each_pair's_order": {"agree": 15, "disagree": 0, "too_close_to_tell": 6}, "mean_difference": 0.04, "mean_absolute_difference_as_percent_of_the_mean_size": 1.0}, "PBEsol against r²SCAN+rVV10": {"on_each_pair's_order": {"agree": 14, "disagree": 0, "too_close_to_tell": 7}, "mean_difference": -0.454, "mean_absolute_difference_as_percent_of_the_mean_size": 11.5}, "HSE06 against r²SCAN+rVV10": {"on_each_pair's_order": {"agree": 18, "disagree": 0, "too_close_to_tell": 3}, "mean_difference": 1.09, "mean_absolute_difference_as_percent_of_the_mean_size": 27.7}, "LDA against r²SCAN+rVV10": {"on_each_pair's_order": {"agree": 13, "disagree": 0, "too_close_to_tell": 2}, "mean_difference": -0.413}}}, {"quantity": "the barrier to uniform reversal by the tetragonal structure, in meV per formula unit"}, {"quantity": "the barrier to uniform reversal across the cation planes, in meV per formula unit"}, {"quantity": "the barrier on the lowest free path found, in meV per formula unit"}, {"quantity": "the polarisation that reverses by the tetragonal structure, in μC/cm²", "methods_and_checks": ["DFT, from structures that the learned potential PET-MAD proposed. Each semilocal functional has its own relaxations, and any other method is a single point on those of r²SCAN+rVV10. A film is a bulk cell, strained from its own composition's stress-free polar phase. The nearest checks against measurements follow, for r²SCAN+rVV10. The polarisation by the tetragonal route, against spontaneous ones inferred from Y-doped HfO2 films: 12% off on 3 values (mark 20%). This met our marks. That polarisation, against √3 times the remanent one of (111) HfO2 films with Ce, Y or Zr: 2.1 times as large on 5 values (mark 20%); the changes are 46% off; 2 of 2 go the right way. This missed our marks. A remanent value counts only the part of a film that is polar and switches."], "agreement": {"margin": 0.3, "all methods": {"on_each_pair's_order": {"agree": 15, "disagree": 5, "too_close_to_tell": 1}}, "PBEsol against r²SCAN+rVV10": {"on_each_pair's_order": {"agree": 21, "disagree": 0}, "mean_difference": 0.943, "mean_absolute_difference_as_percent_of_the_mean_size": 2.0}, "r²SCAN against r²SCAN+rVV10": {"on_each_pair's_order": {"agree": 15, "disagree": 0}, "mean_difference": -1.52, "mean_absolute_difference_as_percent_of_the_mean_size": 3.1}, "LDA against r²SCAN+rVV10": {"on_each_pair's_order": {"agree": 9, "disagree": 5, "too_close_to_tell": 1}, "mean_difference": 0.7, "mean_absolute_difference_as_percent_of_the_mean_size": 9.8}}}, {"quantity": "the polarisation that reverses across the cation planes, in μC/cm²", "methods_and_checks": ["DFT, from structures that the learned potential PET-MAD proposed. Each semilocal functional has its own relaxations, and any other method is a single point on those of r²SCAN+rVV10. A film is a bulk cell, strained from its own composition's stress-free polar phase. The nearest checks against measurements follow, for r²SCAN+rVV10. The polarisation by the tetragonal route, against spontaneous ones inferred from Y-doped HfO2 films: 12% off on 3 values (mark 20%). This met our marks. That polarisation, against √3 times the remanent one of (111) HfO2 films with Ce, Y or Zr: 2.1 times as large on 5 values (mark 20%); the changes are 46% off; 2 of 2 go the right way. This missed our marks. A remanent value counts only the part of a film that is polar and switches."], "agreement": {"margin": 0.3, "all methods": {"on_each_pair's_order": {"agree": 8, "disagree": 9, "too_close_to_tell": 4}}, "r²SCAN against r²SCAN+rVV10": {"on_each_pair's_order": {"agree": 15, "disagree": 2, "too_close_to_tell": 4}, "mean_difference": 1.09, "mean_absolute_difference_as_percent_of_the_mean_size": 1.7}, "PBEsol against r²SCAN+rVV10": {"on_each_pair's_order": {"agree": 18, "disagree": 1, "too_close_to_tell": 2}, "mean_difference": -0.257, "mean_absolute_difference_as_percent_of_the_mean_size": 0.5}, "LDA against r²SCAN+rVV10": {"on_each_pair's_order": {"agree": 3, "disagree": 5, "too_close_to_tell": 2}, "mean_difference": -0.46, "mean_absolute_difference_as_percent_of_the_mean_size": 2.7}}}]}